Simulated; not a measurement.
{"formula": "Sr6Pd2Cu", "space_group": "C2/m", "property": "electric field gradients and quadrupole couplings", "method": {"name": "r²SCAN+rVV10", "program": "our DFT code", "known_error": "In our tests on 74 crystals, 83 quadrupole couplings of various elements lay typically 10% from the measured ones, and within 25% four times in five, though small ones can be far off."}, "notes": ["The gradients are for atoms at rest. Vzz is the tensor's principal value of largest size. A coupling is the size of eQVzz/h, for the isotope's tabulated quadrupole moment Q (Stone, IAEA, INDC(NDS)-0833, 2021). A site's number counts its element's sites in the structure's order.", "The gradient at Pd is what is left of large parts that cancel. In our repeats of gradients over 0.3 × 10²¹ V/m² that passed our other checks, our DFT code's and VASP's sizes differed by over a quarter at 3 of 36 sites of Pd and 12 of 55 of Pt."], "caution": "Some of these results are doubtful; see the notes after them.", "structure": {"cell": {"a": 18.835, "b": 4.407, "c": 8.605, "beta": 101.3}, "sites": [["Sr", "4i", 0.1656, 0, 0.0918], ["Sr", "4i", 0.1699, 0, 0.5754], ["Sr", "4i", 0.4968, 0, 0.7507], ["Pd", "4i", 0.3342, 0, 0.6686], ["Cu", "2a", 0, 0, 0]], "relaxed_in": "r²SCAN+rVV10", "starting_structure": "a calculated one from the Alexandria database"}, "values": {"sites": {"Sr1": {"Vzz_1e21_V_per_m2": 1.53, "asymmetry": 0.75, "isotope": "87Sr", "quadrupole_coupling_size_MHz": 11.3, "highest_NQR_line_MHz": 1.79}, "Sr2": {"Vzz_1e21_V_per_m2": 0.91, "asymmetry": 0.45, "isotope": "87Sr", "quadrupole_coupling_size_MHz": 6.73, "highest_NQR_line_MHz": 1.1}, "Sr3": {"Vzz_1e21_V_per_m2": 1.13, "asymmetry": 0.98, "isotope": "87Sr", "quadrupole_coupling_size_MHz": 8.36, "highest_NQR_line_MHz": 1.28}, "Pd": {"Vzz_1e21_V_per_m2": -0.68, "asymmetry": 0.38, "isotope": "105Pd", "quadrupole_coupling_size_MHz": 10.9, "highest_NQR_line_MHz": 3.17}, "Cu": {"Vzz_1e21_V_per_m2": 0.53, "asymmetry": 0.18, "Vzz_axis": "at 53° to its shortest bond (to Sr)", "isotope": "63Cu", "quadrupole_coupling_size_MHz": 2.8, "highest_NQR_line_MHz": 1.41}}}, "ground_state": {"method": "r²SCAN+rVV10", "program": "our DFT code", "energy_above_hull_meV_per_atom": 85, "magnetic_order": "none"}, "notes_on_the_results": {"notes": ["By Löwdin's projections, Cu's d orbitals hold 9.80 electrons, and dxy + dx²−y² − (dxz + dyz)/2 − dz² is 0.00, with z along the axis of Vzz. These counts move charge from anions to cations, so they compare only between sites with like neighbours, and to about 0.03 electron. A positive imbalance makes Vzz more positive, but uneven p orbitals, which aren't counted, often outweigh it.", "At Sr1, Sr2, Sr3 and Pd, a coarser mesh of k-points may change the gradient by up to a quarter, or by 0.04 × 10²¹ V/m² where it is small.", "Where the asymmetry is near 1, Vzz's sign and axis say little."]}, "run_times": {"this_property": ["Our DFT code, r²SCAN+rVV10 single point with electric field gradients, 2 runs (9 atoms): 18 s (600 k-points) and 30 s (1,280 k-points) on 16 vCPUs (AMD EPYC).", "Our DFT code, r²SCAN+rVV10 single point (9 atoms, 288 k-points): 25 s on 16 vCPUs (Intel Xeon).", "Together these used 19 vCPU-minutes."]}}